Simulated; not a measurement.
{"film": "amorphous In–Ga–Zn oxide (In:Ga:Zn = 1:3:2)", "defect": "one H in an oxygen vacancy", "method": "Plane-wave PAW DFT in VASP 6.6.1, with the potentials In_d, Ga_d_GW, Zn, O and H, at 450 eV, in a periodic amorphous cell of about 72 metal atoms, made self-consistent at the one k-point (¼, ¼, ¼). Each run begins with a rough one in PBEsol, which in a charged cell gives a BRMIX warning, as it starts from neutral atoms. Every run is a single point at a structure that r²SCAN relaxed in our DFT code, in a cell that a learned potential had quenched. A defect's structure is a minimum from a search about one site. It needn't be the lowest there, nor its charge the stable one. The cell has one defect for about 100 O, and a uniform background cancels any charge. Its O are matched to the perfect film's by the least movement, which also names any vacant site, and a distance from the defect is from the nearest of that site and its H. r²SCAN and LAK are meta-GGAs, and HSE06 is a screened hybrid. A shift is a core electron's binding energy, as XPS sees it, less its element's mean in the perfect cell. An initial-state shift has no hole, and is that of the depth of r²SCAN's 1s level, for the metals too. A shift with the hole comes from the cost in total energy of taking an electron from one atom's O 1s, In 3d, Ga 2p or Zn 2p shell and out of the cell, while the valence electrons relax, without spin, and the atoms and the other core electrons are held. That cost less the 1s level's depth is set against its mean over eight O, or two atoms of that metal, drawn at random from the perfect cell, and the difference is added to the initial-state shift. A defect's cell is aligned with the perfect one on the levels of the half of the atoms that lie furthest from the defect. The atoms described are any hydroxyl's O, the nearest metal to any H on metal and, where electrons are trapped, the nearby metal or pair of metals whose spheres gain most s electrons in r²SCAN. Beside an H, those must also match the metals that hold the electrons in our DFT code. If that leaves no O or no metal, the most changed one is added, which is that within 4 Å whose 1s level the defect moves most, up or down. In, Ga and Zn count as bonded to O within 2.65, 2.35 and 2.5 Å, and to H within 2.45, 2.2 and 2.25, and H to O within 1.3.", "film's_making": "The film is modelled by 8 cubic, periodic and stoichiometric cells of 168 atoms, with no surface and no hydrogen of their own. A learned potential cooled each from a melt, at 10 K/ps from 1,900 to 700 K, at no pressure. r²SCAN relaxed the cells to zero pressure, though a cube keeps a shear stress of about 1 GPa, and aged them: it put a vacancy (neutral, and +2) or a proton at each O, or a hydride beside each metal atom, relaxed, undid that and relaxed again, and kept any form that was over 0.04 eV lower with no O–O or metal–metal bond. A wider search can still find lower ones. A sputtered or ALD film isn't made so, and its structure may differ.", "known_errors": "An initial-state shift can have the wrong sign beside a defect: in our first 450 or so defects, r²SCAN's hole added 0.4 to 1.0 eV at a hydroxyl, and took 0.3 to 1.0 eV from a metal with trapped electrons, 0.2 ± 0.1 from a hydride's metal and 0.1 ± 0.2 from an O beside a vacancy. Beside a charged defect that was alone, with no free carriers, the shifts would be roughly 0.2 eV higher for each positive charge and lower for each negative one, which can be 100% of them, and that isn't added. The few drawn atoms leave the zero of the shifts with a hole unsure by about 0.04 eV, or 8% of a shift of 0.5 eV. In five defects' cells, a cutoff of 600 eV or four k-points moved r²SCAN's shifts by at most 0.01 eV, or 2% of their mean size. Between gases, such shifts were within about 5% of those of PySCF with all electrons, though each metal had only two or three gases. No larger cell was tried, and no second code has repeated a film.", "lab_check": "Against hydroxyls' measured O 1s shifts in eight crystalline hydroxides and oxyhydroxides, r²SCAN's were 14% (0.16 eV) off on average, mostly too small, which passes our bar of 25%. LAK's and HSE06's were 12% off. In amorphous InGaZnO₄, ZnGa₂O₄ and ZnAl₂O₄, seven separations of O 1s from a metal's line, less the same in that metal's own oxide, were 92% (0.23 eV) off in r²SCAN, which misses that bar, though the sources themselves scatter by 0.1 to 0.3 eV. The shifts of metal–metal bonds in GaSe and InSe had the right sign and were 33% too small, but are too few for a test. No shift at a vacancy or a hydride was checked.", "series": "XPS shifts: single H atoms in oxygen vacancies in amorphous In–Ga–Zn oxide (In:Ga:Zn = 1:3:2)", "cell": {"name": "cell 2, site 85", "atoms_with_no_defect": "In12 Ga36 Zn24 O96", "side_Å": 12.81, "film's_density_g/cm³": 5.48}, "charge": "+1", "hydrogen_is": "H on metal", "metals_about_the_vacant_site_in_the_perfect_film": "GaZn3", "atoms_within_4_Å_of_the_defect_or_described_below,_by_their_numbers_in_this_cell,_xyz_in_Å": "the vacant site: 0.10 -0.06 0.06; H 167: 0.00 0.00 0.00; Ga 14: -0.62 1.19 -0.91; Zn 69: 1.55 0.33 1.49; Zn 58: 1.47 -0.72 -1.41; Zn 60: -1.53 -1.34 0.98; O 122: 0.37 -1.42 2.17; O 121: -2.46 0.23 0.66; O 130: 0.91 1.29 -2.05; O 78: 2.76 0.26 -0.17; O 118: -0.75 2.74 0.14; O 86: -0.22 -1.47 -2.43; O 142: 2.06 -2.26 -0.18; O 139: -0.77 -2.89 0.13; O 165: 0.75 1.87 2.24; Ga 44: 0.87 -2.83 1.07; O 115: -2.23 0.92 -1.91; Ga 15: -1.07 2.56 2.13; Zn 70: -2.14 -1.07 -2.72; O 109: 3.03 -0.44 2.48; Ga 37: -0.47 -3.45 -1.65; In 10: 3.12 1.75 -1.57; O 98: 2.33 3.16 -0.10; Ga 23: -3.86 0.35 -0.65; O 162: -2.27 -1.45 2.92; Ga 29: 0.67 3.92 -0.15; O 101: -1.80 1.31 3.30", "atoms": [{"line": "O 1s of atom 122", "is": "the most changed O within 4 Å", "neighbours_(and_how_many_O_each_metal_has)": "Ga at 1.85 Å (4 O), Ga at 1.86 Å (4 O), Zn at 2.22 Å (4 O), Zn at 2.24 Å (4 O)", "from_the_defect_Å": 2.52, "in_the_perfect_film": "Ga at 1.82 Å (4 O), Ga at 1.84 Å (4 O), Zn at 2.25 Å (5 O), Zn at 2.41 Å (5 O)", "moved_from_there_Å": 0.22, "initial-state_shift_in_r²SCAN_eV": 0.63, "of_which_the_change_from_the_perfect_film_eV": 0.58, "shift_with_the_hole_eV": {"r²SCAN": 0.61, "LAK": 0.6, "HSE06": 0.63}}, {"line": "Ga 2p of atom 14", "is": "the nearest metal to an H on metal", "neighbours": "O at 1.87, 1.91 and 1.92 Å; H at 1.62 Å; nearest metal Zn at 2.88 Å", "from_the_defect_Å": 1.62, "in_the_perfect_film": "O at 1.82, 1.88, 1.89 and 1.92 Å; nearest metal Zn at 2.87 Å", "moved_from_there_Å": 0.11, "initial-state_shift_in_r²SCAN_eV": 0.71, "of_which_the_change_from_the_perfect_film_eV": 0.5, "shift_with_the_hole_eV": {"r²SCAN": 0.49, "LAK": 0.51, "HSE06": 0.5}}], "other_atoms_within_4_Å": {"columns": "the atom (and its neighbours), its distance from the defect in Å, its initial-state shift in r²SCAN, and the change in that from the perfect film, in eV", "rows": ["Zn 69 (4 O and 1 H, was 5 O) 2.07 0.16 0.68", "Zn 58 (5 O and 1 H, was 6 O) 2.12 0.05 0.52", "Zn 60 (4 O, was 5 O) 2.26 0.67 0.83", "O 121 (InGaZn) 2.56 -0.28 0.36", "O 130 (InGaZn2) 2.59 0.08 0.22", "O 78 (InZn3) 2.68 -0.27 0.45", "O 118 (Ga3) 2.84 0.62 0.08", "O 86 (Ga2Zn2) 2.85 0.19 0.14", "O 142 (InGaZn2) 2.96 -0.04 0.14", "O 139 (Ga2Zn) 2.96 0.41 0.32", "O 165 (Ga2Zn) 2.99 -0.23 0.19", "Ga 44 (4 O) 3.04 0.11 0.24", "O 115 (Ga3Zn) 3.08 0.94 0.10", "Ga 15 (5 O) 3.49 0.07 0.04", "Zn 70 (4 O) 3.62 0.57 0.03", "O 109 (GaZn3, was GaZn2) 3.81 -0.10 0.19", "Ga 37 (5 O) 3.84 0.09 0.12", "In 10 (6 O) 3.88 -0.13 0.18", "O 98 (InGa2) 3.92 0.04 0.03", "Ga 23 (5 O) 3.93 0.01 0.08", "O 162 (InGa2Zn) 3.96 0.32 0.32", "Ga 29 (4 O) 3.98 0.08 0.02", "O 101 (InGa2) 3.98 -0.47 0.06"]}, "initial-state_shifts_in_r²SCAN_of_the_cell's_95_O": {"mean_change_from_the_perfect_film_of_the_14_within_4_Å_eV": 0.23, "greatest_eV": {"here": 1.13, "at_the_same_sites_in_the_perfect_film": 1.16}, "number_over_+0.8_eV": {"here": 2, "at_the_same_sites_in_the_perfect_film": 2}}, "rough_addition_to_the_shifts_beside_the_defect_if_it_were_alone,_with_no_background_or_free_carriers,_as_a_point_charge_in_the_film's_calculated_static_permittivity_eV": 0.23, "mean_seconds_for_one_hole_on_16_vCPUs,_with_the_last_two_starting_from_r²SCAN's_orbitals": {"the start in PBEsol": 250, "r²SCAN": 434, "LAK": 463, "HSE06": 2950}, "run_times": ["r²SCAN ground state, with core levels and field gradients, in VASP, 2 runs (168 atoms): 660 to 745 s each on 16 vCPUs (AMD EPYC).", "single points with a core hole in r²SCAN, then LAK, then HSE06, in VASP, 2 runs (168 atoms): 3,676 to 4,521 s each on 16 vCPUs (AMD EPYC, Intel Xeon).", "LAK ground state, with core levels and field gradients, in VASP (168 atoms): 590 s on 16 vCPUs (AMD EPYC).", "HSE06 ground state, with core levels and field gradients, in VASP (168 atoms): 3,868 s on 16 vCPUs (AMD EPYC)."]}